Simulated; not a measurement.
{"material": "amorphous SiO₂/largely crystalline HfO₂ with an oxide layer of 75% Ga and 25% Te", "family": "dipole layers between amorphous silica and largely crystalline hafnia", "design": {"dopant": "Te", "codopant": "Ga", "share": 75}, "added_cations_1e14_per_cm2": {"Ga": 5.44, "Te": 1.81}, "method": "Learned potentials made this structure. NEP89 quenched the two films, and PET-MAD relaxed them, and then, with every mass set to 25 u, melted the middle of the stack at 5000 K, held it at 3200 K for 4.5 ps, cooled it to 1400 K in 9 ps and then to 100 K, and relaxed it. r²SCAN at 500 eV (PAW, Γ point, dipole correction) then relaxed it for up to 12 steps, towards 0.12 eV/Å. Atoms tagged 0 stayed where the potentials put them, and those tagged 2 moved as one body. The undoped stacks' and crystalline oxides' values were calculated beforehand in the DFT code, with the same PAW files. A threshold shift is the vacuum step of a blank, which is the same stack with a layer of HfO₂, less this stack's.", "check_against_measurements": "This method missed its check: for six elements, differences between mean shifts were 0.32 V off, where 0.25 was allowed and predicting no change gives 0.44. That supports a large change's direction, and not its size. The other quantities are unchecked. No measured shift was compared for Ga. No measured shift was compared for Te.", "limits": "There is no silicon channel, gate metal or fixed charge, and the layer was put at the interface by hand. The potentials have no explicit long-range electrostatics. PET-MAD's energies favour large dipoles more than r²SCAN's do, so it probably exaggerates differences between layers. The slab's free faces can set its gap. The melt's height is fixed by an assumed volume for each oxide, which the added thickness mostly repeats.", "note": "This is one small glass. Its step scatters from glass to glass by 0.6 to 1.2 V, depending on the layer, so only the mean of many is a prediction. A state's shares are as the DFT code divides it among the atoms, and another division would give other shares.", "zero_of_the_shifts": "The blank only adds HfO₂ to HfO₂, which should shift nothing, yet its vacuum step lies 0.26 ± 0.05 V from that of the stack with no layer, for an unknown cause. So the zero of these shifts is unsure by about that much, and those from the blank were mostly more negative than the measured ones. This layer's mean shift is negative from the blank and positive from the stack with no layer, so the calculation doesn't show which way it moves a threshold.", "threshold_shift_of_all_cells_V": {"mean": -0.071, "standard_error": 0.067, "cells": 128, "mean_from_the_stack_with_no_layer": 0.193}, "r2SCAN": {"vacuum_step_hafnia_less_silica_eV": -1.036, "slab_gap_eV": 3.825, "highest_filled_state_shares": {"O": 0.95, "Si": 0.0, "Hf": 0.05, "Te": 0.0, "Ga": 0.0}, "lowest_empty_state_shares": {"O": 0.44, "Si": 0.02, "Hf": 0.03, "Te": 0.47, "Ga": 0.04}, "threshold_shift_V": -0.135, "largest_force_left_eV_per_angstrom": 0.359, "dopants": {"Ga": {"effective_coordination_number": 4.09, "oxygen_bond_angstrom": 1.869, "share_of_its_oxygens_on_Si": 0.35, "share_of_its_oxygens_on_Hf": 0.41}, "Te": {"effective_coordination_number": 3.08, "oxygen_bond_angstrom": 1.887, "share_of_its_oxygens_on_Si": 0.17, "share_of_its_oxygens_on_Hf": 0.33}}, "Si_O_Si_bridges": 45, "oxygens_on_one_Si": 6, "O_O_bonds": 0}, "structure_from_the_learned_potentials": {"cell_angstrom": [10.5, 10.5, 29.0], "elements": "O O O O O Si Si O O O O O O O Si O O Si O O O Si Si Si Si O O Si O O O Si O Si O O O O O O O Si O O O Si O Si O O Si Si O O Si O Si O O Si Si O O O Si O Si O O Si O Si Hf Hf Hf Hf Hf O O O O Hf O O Hf O Hf Hf Hf O O O O Hf O Hf O O O O O O O O O O O O O O O Hf Hf O Hf O Hf O O O Hf O Hf O O O O Hf O Hf O Hf Hf Hf O O O O O O O O O Hf O O O O Te Ga O Ga O Ga O O O O O Te O Ga Ga Ga O", "tags": "111011110011111000011110100010110000011011011000010000010010110001100001212121212122212122111222111222212211211212212212111122111111212212212211111111111111111111111", "positions_angstrom": [[3.022, 8.43, 13.367], [2.391, 8.652, 10.815], [2.264, 4.843, 10.11], [6.349, 4.383, 5.804], [6.751, 9.028, 9.296], [2.907, 7.628, 11.969], [1.676, 4.89, 11.66], [4.223, 6.901, 11.318], [3.03, 7.819, 6.157], [0.044, 4.913, 8.535], [10.217, 0.206, 10.159], [7.567, 3.287, 12.736], [7.894, 10.113, 11.459], [6.002, 5.02, 11.55], [4.644, 0.919, 12.316], [4.617, 9.996, 6.325], [5.6, 1.878, 5.811], [1.66, 4.864, 8.591], [2.139, 3.711, 7.559], [2.238, 3.808, 12.766], [6.541, 7.836, 11.61], [6.344, 3.42, 11.601], [2.494, 9.293, 9.351], [7.954, 4.515, 6.069], [5.757, 6.532, 10.959], [3.749, 8.804, 8.506], [10.024, 2.492, 7.49], [2.183, 3.877, 5.938], [6.486, 2.857, 10.078], [4.959, 3.397, 7.884], [10.136, 9.364, 12.583], [10.377, 2.94, 11.082], [3.728, 3.622, 5.508], [8.817, 10.15, 6.205], [9.662, 0.844, 5.473], [1.021, 2.878, 5.343], [1.15, 9.013, 8.503], [5.257, 2.425, 12.296], [6.267, 6.506, 9.396], [2.187, 6.271, 7.996], [0.101, 4.516, 11.495], [2.642, 1.606, 10.372], [5.723, 0.973, 8.283], [9.489, 8.478, 10.054], [2.548, 0.391, 9.352], [6.803, 7.678, 8.356], [1.872, 5.429, 5.529], [10.202, 9.527, 8.987], [5.679, 7.827, 7.187], [3.07, 1.038, 11.843], [5.149, 3.364, 6.256], [10.038, 2.383, 5.862], [9.385, 9.998, 7.706], [8.171, 4.303, 7.684], [5.798, 0.552, 6.701], [3.95, 2.41, 9.901], [9.48, 3.697, 8.432], [8.848, 3.365, 5.322], [10.271, 2.103, 12.462], [4.233, 8.568, 6.992], [6.599, 9.325, 10.902], [9.243, 3.041, 9.909], [7.244, 10.468, 6.322], [8.555, 5.945, 5.552], [9.135, 7.288, 6.271], [1.279, 2.444, 10.358], [5.313, 2.36, 9.05], [8.223, 7.359, 7.63], [0.26, 7.228, 6.449], [1.817, 6.752, 6.485], [8.934, 8.699, 5.47], [9.436, 9.687, 11.21], [1.004, 1.35, 23.241], [5.306, 4.875, 19.521], [3.598, 3.101, 22.156], [0.057, 8.322, 19.52], [8.847, 6.6, 22.133], [3.884, 3.051, 20.028], [2.482, 4.849, 21.861], [6.41, 6.611, 19.748], [7.727, 4.851, 21.848], [2.66, 3.027, 18.426], [4.969, 3.105, 23.63], [7.411, 10.095, 23.666], [6.263, 1.349, 23.252], [9.113, 10.265, 19.98], [3.599, 6.602, 22.154], [7.816, 3.194, 18.153], [8.845, 10.1, 22.132], [2.156, 3.098, 23.678], [6.388, 3.122, 19.68], [9.587, 0.496, 15.43], [3.8, 4.759, 18.095], [6.264, 4.85, 23.25], [10.213, 3.1, 23.608], [1.008, 4.848, 23.243], [1.26, 4.542, 17.792], [4.607, 0.417, 13.84], [6.769, 1.302, 17.995], [5.008, 1.357, 21.671], [5.009, 8.351, 21.67], [7.412, 6.6, 23.664], [2.154, 6.601, 23.67], [3.847, 8.247, 18.1], [7.728, 8.35, 21.846], [10.256, 1.354, 21.652], [6.632, 4.914, 17.903], [9.091, 3.103, 19.952], [10.256, 8.354, 21.653], [6.652, 8.444, 18.006], [1.169, 10.119, 19.59], [6.265, 8.348, 23.248], [7.884, 6.646, 18.232], [7.412, 3.102, 23.666], [1.008, 8.351, 23.241], [3.888, 6.552, 20.002], [3.597, 10.104, 22.153], [4.968, 10.104, 23.625], [2.176, 6.339, 16.175], [2.153, 10.101, 23.674], [2.691, 10.059, 18.172], [9.15, 6.583, 19.964], [5.306, 1.346, 19.535], [3.87, 10.088, 19.925], [10.214, 6.602, 23.608], [4.968, 6.602, 23.63], [1.187, 3.046, 19.812], [5.265, 8.327, 19.555], [9.339, 1.636, 17.881], [2.676, 6.53, 18.292], [0.934, 3.068, 15.384], [10.44, 4.795, 19.525], [8.845, 3.101, 22.133], [0.015, 1.364, 19.544], [2.48, 1.353, 21.858], [10.256, 4.849, 21.655], [3.874, 1.355, 18.044], [2.483, 8.354, 21.86], [5.006, 4.855, 21.67], [1.162, 6.505, 19.623], [10.212, 10.106, 23.607], [7.727, 1.35, 21.855], [9.15, 8.466, 18.186], [7.792, 10.071, 18.414], [8.298, 6.984, 16.262], [2.69, 9.576, 16.015], [1.858, 6.404, 12.206], [8.079, 3.214, 15.91], [6.942, 3.8, 14.545], [0.962, 4.879, 15.965], [1.561, 0.654, 14.102], [10.482, 10.089, 14.176], [9.135, 4.875, 18.032], [1.597, 8.075, 15.951], [1.376, 1.384, 17.72], [0.102, 8.345, 15.0], [1.372, 8.298, 17.855], [5.367, 10.334, 11.3], [7.48, 5.554, 14.199], [8.995, 6.896, 14.562], [10.212, 5.496, 14.82], [1.243, 2.452, 13.548], [3.086, 10.048, 14.25], [0.017, 1.692, 16.364], [6.407, 10.1, 19.877]]}, "structure_after_r2SCAN": {"cell_angstrom": [10.5, 10.5, 29.0], "elements": "O O O O O Si Si O O O O O O O Si O O Si O O O Si Si Si Si O O Si O O O Si O Si O O O O O O O Si O O O Si O Si O O Si Si O O Si O Si O O Si Si O O O Si O Si O O Si O Si Hf Hf Hf Hf Hf O O O O Hf O O Hf O Hf Hf Hf O O O O Hf O Hf O O O O O O O O O O O O O O O Hf Hf O Hf O Hf O O O Hf O Hf O O O O Hf O Hf O Hf Hf Hf O O O O O O O O O Hf O O O O Te Ga O Ga O Ga O O O O O Te O Ga Ga Ga O", "tags": "111011110011111000011110100010110000011011011000010000010010110001100001212121212122212122111222111222212211211212212212111122111111212212212211111111111111111111111", "positions_angstrom": [[3.368, 8.265, 13.212], [2.437, 8.561, 10.793], [2.314, 4.837, 10.064], [6.349, 4.383, 5.804], [6.734, 9.044, 9.263], [3.033, 7.484, 11.849], [1.783, 4.828, 11.614], [4.267, 6.691, 11.155], [3.03, 7.819, 6.157], [0.044, 4.913, 8.535], [10.242, 0.176, 10.194], [7.745, 2.996, 12.5], [7.874, 10.125, 11.414], [6.256, 5.04, 11.565], [4.709, 1.055, 12.222], [4.617, 9.996, 6.325], [5.6, 1.878, 5.811], [1.66, 4.864, 8.591], [2.139, 3.711, 7.559], [2.485, 3.728, 12.559], [6.456, 7.89, 11.577], [6.482, 3.42, 11.524], [2.493, 9.254, 9.353], [7.954, 4.515, 6.069], [5.851, 6.497, 10.925], [3.749, 8.804, 8.506], [10.024, 2.492, 7.49], [2.183, 3.877, 5.938], [6.537, 2.875, 9.998], [4.959, 3.397, 7.884], [10.025, 9.286, 12.626], [10.44, 2.905, 11.057], [3.728, 3.622, 5.508], [8.817, 10.15, 6.205], [9.662, 0.844, 5.473], [1.021, 2.878, 5.343], [1.15, 9.013, 8.503], [5.287, 2.559, 12.222], [6.356, 6.48, 9.377], [2.187, 6.271, 7.996], [0.193, 4.464, 11.517], [2.652, 1.63, 10.329], [5.723, 0.973, 8.283], [9.478, 8.465, 10.042], [2.575, 0.343, 9.428], [6.803, 7.678, 8.356], [1.872, 5.429, 5.529], [10.202, 9.527, 8.987], [5.679, 7.827, 7.187], [3.043, 1.158, 11.886], [5.149, 3.364, 6.256], [10.038, 2.383, 5.862], [9.385, 9.998, 7.706], [8.171, 4.303, 7.684], [5.798, 0.552, 6.701], [4.001, 2.369, 9.906], [9.48, 3.697, 8.432], [8.848, 3.365, 5.322], [10.516, 1.997, 12.394], [4.233, 8.568, 6.992], [6.565, 9.368, 10.855], [9.274, 3.044, 9.92], [7.244, 10.468, 6.322], [8.555, 5.945, 5.552], [9.135, 7.288, 6.271], [1.302, 2.463, 10.214], [5.344, 2.362, 9.027], [8.223, 7.359, 7.63], [0.26, 7.228, 6.449], [1.817, 6.752, 6.485], [8.934, 8.699, 5.47], [9.414, 9.656, 11.215], [2.141, 0.926, 22.724], [6.398, 4.456, 18.998], [4.736, 2.677, 21.639], [1.14, 7.86, 19.033], [9.984, 6.177, 21.616], [5.017, 2.653, 19.512], [3.619, 4.425, 21.344], [7.519, 6.202, 19.209], [8.864, 4.428, 21.331], [3.79, 2.591, 17.943], [6.106, 2.681, 23.113], [8.549, 9.671, 23.149], [7.401, 0.925, 22.735], [10.229, 9.852, 19.35], [4.737, 6.178, 21.636], [8.909, 2.792, 17.652], [9.982, 9.676, 21.615], [3.293, 2.674, 23.16], [7.507, 2.716, 19.175], [10.218, -0.284, 15.804], [4.909, 4.327, 17.554], [7.401, 4.426, 22.733], [11.351, 2.676, 23.091], [2.145, 4.424, 22.726], [2.381, 4.121, 17.366], [4.751, 0.523, 13.724], [7.966, 0.914, 17.483], [6.146, 0.933, 21.154], [6.146, 7.927, 21.152], [8.55, 6.177, 23.147], [3.292, 6.177, 23.153], [4.932, 7.821, 17.59], [8.865, 7.926, 21.328], [11.393, 0.93, 21.134], [7.707, 4.492, 17.36], [10.189, 2.736, 19.493], [11.394, 7.93, 21.136], [7.747, 8.028, 17.432], [2.282, 9.67, 19.149], [7.402, 7.924, 22.731], [8.966, 6.22, 17.709], [8.549, 2.678, 23.149], [2.145, 7.928, 22.724], [4.999, 6.113, 19.48], [4.734, 9.68, 21.636], [6.105, 9.68, 23.108], [3.08, 5.898, 15.682], [3.29, 9.677, 23.157], [3.771, 9.629, 17.758], [10.259, 6.134, 19.465], [6.487, 0.901, 19.013], [5.017, 9.655, 19.45], [11.352, 6.178, 23.09], [6.105, 6.178, 23.112], [2.327, 2.601, 19.335], [6.396, 7.939, 19.011], [10.606, 1.592, 17.412], [3.754, 6.091, 17.811], [1.747, 2.652, 15.075], [11.534, 4.354, 19.027], [9.982, 2.677, 21.616], [1.137, 0.948, 19.055], [3.618, 0.929, 21.341], [11.393, 4.425, 21.138], [5.006, 0.909, 17.567], [3.62, 7.93, 21.343], [6.144, 4.431, 21.153], [2.28, 6.048, 19.179], [11.349, 9.682, 23.09], [8.865, 0.926, 21.338], [10.262, 7.928, 17.656], [8.968, 9.6, 17.699], [9.132, 6.607, 15.705], [3.482, 9.199, 15.697], [1.93, 6.343, 12.179], [8.859, 2.747, 15.37], [7.542, 3.563, 14.384], [1.817, 4.461, 15.625], [1.714, 0.305, 14.133], [10.775, 9.516, 14.234], [10.26, 4.508, 17.462], [2.501, 7.62, 15.506], [2.512, 0.882, 17.258], [0.927, 7.83, 14.628], [2.438, 7.805, 17.428], [5.348, 10.439, 11.187], [8.301, 5.138, 13.77], [9.873, 6.355, 14.057], [11.041, 4.972, 14.451], [1.642, 2.214, 13.256], [3.41, 9.898, 14.043], [1.115, 1.075, 15.947], [7.55, 9.67, 19.267]]}, "run_times": ["melt and quench of 2 cells with the learned potential PET-MAD, 64 runs (165 atoms): 2,039 to 6,008 s each on 4 vCPUs (AMD EPYC, Intel Xeon).", "r²SCAN relaxation, 128 runs (165 atoms): 120 to 684 s each on 16 vCPUs (AMD EPYC, Intel Xeon).", "HSE06 single point, 4 runs (165 atoms): 611 to 783 s each on 16 vCPUs (AMD EPYC)."]}